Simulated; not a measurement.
{"formula": "La3Pt3Bi4", "space_group": "I-43d", "property": "surface energy and work function", "of": {"face": "(1 1 0)", "termination": "half a plane of Bi, with LaPt at 0.90 Å beneath it as cut"}, "method": {"name": "r²SCAN+rVV10 on a slab", "program": "dft", "known_error": "In our r²SCAN tests, work functions were 0.2 eV too low on average and up to 0.7 (37 faces of 16 crystals), and five elements' mean surface energies within 21% of measurement; compounds' are untested."}, "notes": ["The surface stress is rough: in our test on one face of a metal, it went from 0.8 to 1.9 N/m with the mesh and the thickness.", "The cut leaves half of one plane on each side, and a face that ends in a whole plane can have very different values.", "The cut breaks 16.4 La–Bi (3.51 to 3.53 Å), 5.5 La–Pt (3.11 Å) and 5.5 Pt–Bi (2.85 Å) bonds per nm², for the two new faces together.", "The slab is bare and stoichiometric. A learned potential (PET-OMat) chose its cut and starting positions, from which r²SCAN+rVV10 relaxed it. A reconstruction may have been missed, and no other thickness was tried.", "The values leave out spin–orbit coupling."], "values": {"surface_energy_J_per_m2": 0.97, "work_function_eV": 3.9, "tensile_surface_stress_averaged_over_directions_N_per_m": 0.5, "outer_atoms_move_out_from_slab_middle_A": {"Bi": -0.25}}, "structure": {"cell": {"a": 10.172}, "sites": [["La", "12a", 0.375, 0, 0.25], ["Pt", "12b", 0.875, 0, 0.25], ["Bi", "16c", 0.0845, 0.0845, 0.0845]], "relaxed_in": "r²SCAN+rVV10", "starting_structure": "a calculated one from the Materials Project", "slab": {"atoms": 40, "thickness_A": 14.4, "surface_cell": {"a": 8.81, "b": 8.81, "gamma": 109.5}}}, "ground_state": {"method": "r²SCAN+rVV10", "program": "dft", "energy_above_hull_meV_per_atom": 9, "magnetic_order": "none"}, "notes_on_the_results": {"notes": ["Another cut of this face gives 1.06 J/m², as the mean of its two sides."]}, "run_times": {"this_property": ["The learned potential PET-OMat, first guess at the structure, which DFT may not use (20 atoms): 11 s on 4 vCPUs (AMD EPYC).", "The learned potential PET-OMat, screening and relaxations of candidate slabs, 3 runs (at most 112 atoms): from 42 s (1 face) to 3.8 min (7 faces) on 16 vCPUs, summing to 5.3 min.", "r²SCAN+rVV10 relaxation in a fixed cell, 6 runs (cell with vacuum): from 2.2 min (40 atoms, 25 k-points, 5 steps) to 8.9 min (60 atoms, 16 k-points, 13 steps) on 16 vCPUs (AMD EPYC), summing to 25 min.", "r²SCAN+rVV10 relaxation in a fixed cell (40 atoms, 25 k-points, cell with vacuum, 6 steps): 8 s on one H100 GPU.", "r²SCAN+rVV10 single point, 9 runs: from 72 s (20 atoms, 448 k-points) to 3.8 min (60 atoms, 28 k-points, cell with vacuum) on 16 vCPUs (AMD EPYC), summing to 23 min.", "r²SCAN+rVV10 single point (40 atoms, 49 k-points, cell with vacuum): 8 s on one H100 GPU.", "Together these used 14 vCPU-hours and 16 s of an H100.", "These runs were for 7 cuts of its faces together."]}}